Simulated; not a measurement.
{"formula": "Pb4Eu3BiO14", "space_group": "R-3m", "property": "Mössbauer parameters", "of": {"nucleus": "151Eu"}, "method": {"name": "r²SCAN", "program": "dft", "known_error": "In our tests its isomer shifts missed 26 measured ones by 1.3 mm/s on average, of a range of 14."}, "notes": ["The parameters are for atoms at rest. Velocities are for the γ ray of 21.54 keV. The coupling is eQVzz, for the ground level's tabulated quadrupole moment Q of +903 mb (Stone, IAEA, INDC(NDS)-0833, 2021).", "The isomer shift is against EuF₃, from the density at the nucleus by a straight line that is fitted to the measured shifts of 26 sites. It spreads the shifts of Eu(II) about half as widely again as they are measured. For Eu(III) it has held only in oxides and a fluoride. Beside Cl and Br, r²SCAN left that ion partly divalent, and its shift 4 mm/s too low. We haven't compared this nucleus's calculated couplings with measured ones.", "Spin–orbit coupling is left out, which can move the gradients at and beside Pb, Eu and Bi. In our tests it moved some heavy elements' by next to nothing, and Bi's in Bi₂Se₃ by over half.", "The gradients are those of the magnetic state, whose order, uneven filling of the orbitals or slight distortion can give a site a gradient or an asymmetry that the structure's symmetry forbids.", "The remaining notes are on the crystal's structure and ground state.", "r²SCAN puts Eu's filled 4f levels too high, which narrows the gap of a compound of divalent Eu or closes it, and its volume can be 5% too small. It also binds trivalent Eu too weakly, by about 0.6 eV for each Eu atom beyond its usual error, in our test against measurement.", "Beside the open 4f shell of trivalent Ce, Eu or Yb, the gap in r²SCAN usually opens at the 4f levels, and was 4 to 8 times too narrow in our tests on five oxides.", "r²SCAN can choose the wrong magnetic order, or give one to a crystal that really has none."], "caution": "The crystal's structure or ground state is in some doubt; see the notes after the results.", "structure": {"cell": {"a": 7.647, "c": 18.719}, "sites": [["Pb", "3a", 0, 0, 0], ["Pb", "9d", 0.5, 0, 0.5], ["Eu", "9e", 0.5, 0, 0], ["Bi", "3b", 0, 0, 0.5], ["O", "6c", 0, 0, 0.3729], ["O", "18h", 0.145, 0.855, 0.1983], ["O", "18h", 0.1461, 0.8539, 0.948]], "relaxed_in": "r²SCAN", "starting_structure": "a guess, made by putting other elements into another crystal's structure, and relaxing or resizing it with learned potentials"}, "values": {"sites": {"Eu": {"isomer_shift_mm_per_s": 0.3, "quadrupole_coupling_mm_per_s": null}}}, "ground_state": {"method": "r²SCAN", "program": "dft", "energy_above_hull_meV_per_atom": 3, "magnetic_order": "ferromagnetic", "kind_of_order_is_decided_in_this_method": false}, "notes_on_the_results": {"notes": ["At Eu the calculation gives a quadrupole coupling eQVzz of −10.64 mm/s, from Vzz = −8.47 towards a neighbouring O and η = 0.14, with Vzz in 10²¹ V/m².", "No quadrupole coupling is given as a value, since the f shell isn't half full, and this calculation can't be relied on for which of its orbitals are filled.", "No hyperfine field is given, since in our tests at Eu and Gd its contact part was 3 to 8 times the whole measured field.", "The remaining notes are on the crystal's structure and ground state.", "Its Eu has a moment of about 6 μB, which marks it as trivalent, or nearly so. The real trivalent ion has no moment in its ground state, since its orbital moment, which is left out here, cancels its spin. r²SCAN also puts its one empty majority-spin 4f level at or just above the Fermi level, which closes any real gap or makes it far too narrow.", "The magnetic order is undecided, since the lowest states are too close to rank with confidence.", "The gap depends on the order: in r²SCAN and on the same k-points, another state, with opposed spins and no net moment, has a gap that is 0.21 eV wider."]}, "run_times": {"this_property": ["r²SCAN single point with electric field gradients (22 atoms, 128 k-points, spin-polarised): 54 s on 16 vCPUs (Intel Xeon)."]}}